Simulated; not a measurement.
{"formula": "BaLaBi2S6", "space_group": "P2_1/c", "property": "refractive index and optical absorption", "method": {"name": "r²SCAN+rVV10 by independent particles, moved to HSE06's gap, without excitons, local fields, phonons or spin–orbit coupling", "program": "dft", "known_error": "In our tests on 54 crystals with direct gaps over 1.2 eV, it missed the refractive index measured below the gap by 3% on average, while Abbe numbers were about a quarter too high, and absorption near the edge was often only half the measured."}, "notes": ["The onsets share the error of HSE06's gap. In our tests on 56 compounds of Tl, Pb or Bi, HSE06 without spin–orbit coupling missed the measured gap by 0.5 eV on average, and was usually too wide.", "Coordinates of k are in the reciprocal axes of the conventional cell.", "The remaining notes are on the crystal's structure and ground state.", "Without spin–orbit coupling, the gap in r²SCAN+rVV10 of a compound of Pb, Bi or Po can be far wider than the real one, as it is in PbTe and Bi₂Te₃.", "With spin–orbit coupling a gap in r²SCAN+rVV10 is usually too narrow, so it needn't be nearer the real one than the gap without."], "caution": "Some of these results are doubtful; see the notes after them.", "structure": {"cell": {"a": 4.195, "b": 14.813, "c": 16.474, "beta": 92.64}, "sites": [["Ba", "4e", 0.2454, 0.2116, 0.3301], ["La", "4e", 0.2045, 0.1265, 0.5938], ["Bi", "4e", 0.2387, 0.6265, 0.47], ["Bi", "4e", 0.2597, 0.5207, 0.7003], ["S", "4e", 0.1811, 0.5383, 0.2029], ["S", "4e", 0.205, 0.084, 0.9104], ["S", "4e", 0.2504, 0.1689, 0.1311], ["S", "4e", 0.266, 0.7086, 0.0201], ["S", "4e", 0.2759, 0.6731, 0.7812], ["S", "4e", 0.3411, 0.0123, 0.4495]], "relaxed_in": "r²SCAN+rVV10", "starting_structure": "a calculated one from the Materials Project"}, "values": {"refractive_index_at_long_wavelengths": 2.97, "electronic_permittivity": 8.82, "refractive_index_at_589_nm": 3.42, "refractive_index_at_589_nm_by_polarisation": {"along b": 3.14, "at 13° from c": 3.43, "at 16° from a": 3.67}, "birefringence_at_long_wavelengths": 0.286, "birefringence_at_589_nm": 0.529, "abbe_number": null, "onset_of_direct_absorption_at_1_per_μm_eV": 1.94, "onset_above_band_gap_eV": 0.61, "onset_of_direct_absorption_at_10_per_μm_eV": 2.75, "direct_absorption_at_589_nm_per_μm": 2.7, "efficiency_of_an_ideal_solar_cell_0.5_μm_thick_by_direct_absorption_percent": 14.4}, "ground_state": {"method": "r²SCAN+rVV10", "program": "dft", "energy_above_hull_meV_per_atom": 0, "magnetic_order": "none"}, "notes_on_the_results": {"notes": ["Every transition is moved up by 0.36 eV, which makes the least direct gap 1.92 eV, as in HSE06. The band gap in HSE06 is 1.33 eV, and without phonons nothing is absorbed between the two.", "The transition across r²SCAN+rVV10's least direct gap, at a point near k = (0.01, 0.06, 0.38), is weak: its Kane energy 2|p|²/m is 0.79 eV, as a mean over polarisations. That is summed over the 2 transitions within about 0.03 eV of the lowest. The first transition at that point whose mean Kane energy is 1 eV or more lies 1.13 eV higher.", "Some polarisation reaches 1 per μm at 1.92 eV, and at 2.17 eV all of them do, a spread of 0.25 eV. The first polarisation lies nearly perpendicular to the ab plane and the last at 7° from a, 89° apart.", "Up to 9 eV, the mean ε₂, smoothed, has a peak of 14 at 4.0 eV.", "Light of 589 nm lies above the direct gap, so the index there is the real part of a complex one, which we haven't tested and which can change fast with the wavelength. The mean index rises by 0.3721 from 656 to 486 nm, for an Abbe number of 6.5, which doesn't count, since the crystal absorbs at or near those wavelengths.", "Sunlight (AM1.5G) offers 35.2 mA/cm² above the band gap of 1.33 eV, of which a film 500 nm thick on a mirror, with no reflection at its front, absorbs 15.4 by direct transitions. With only the radiative loss of a perfect absorber with that gap, a film's efficiency would be 14.4%. With so indirect a gap a real film also absorbs with a phonon's help, as silicon does, and could be far more efficient.", "Local fields, which are strong in a molecule or a molecular ion, would lower the index most along its bonds, and can halve the birefringence. If p, d or f levels of Bi form a band edge, spin–orbit coupling mixes them, which can brighten a weak or forbidden transition, though not one that parity forbids, and can shrink the spread between polarisations. r²SCAN+rVV10 misplaces the f levels of La, so the transitions from or to them are unreliable.", "Spin–orbit coupling, which is left out, narrows the least direct gap by 0.37 eV, and may move the onsets by as much. The absorption at 589 nm could then be much stronger. A solar cell's efficiency could be far from this one.", "The remaining notes are on the crystal's structure and ground state.", "The ground state's band edges weren't searched for again with spin–orbit coupling, so its gap with that may be too wide."]}, "run_times": {"this_property": ["HSE06 single point with band energies (40 atoms, 6 k-points, bands at 8 k-points): 92 s on 32 vCPUs (AMD EPYC).", "r²SCAN+rVV10 single point with independent-particle optics, 2 runs (40 atoms, 36 k-points): 1.7 min (1 k-point for the optics, 138 empty bands) and 45 min (252 empty bands) on 16 vCPUs (AMD EPYC).", "Together these used 13 vCPU-hours."]}}